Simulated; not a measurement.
{"formula": "AgMn5Br12", "space_group": "C2/m", "property": "band gap", "method": {"name": "HSE06, without phonons or spin–orbit coupling", "program": "dft", "known_error": "We have no test on such magnets, and in our tests on 44 magnetic insulators of 3d metals HSE06 missed the measured gap by 0.7 eV on average."}, "notes": ["HSE06 can hold up moments and open a false gap in a compound that is really a metal, as many with one d electron or a mixed valence are.", "The remaining notes are on the crystal's structure and ground state.", "r²SCAN+U+rVV10 can choose the wrong magnetic order, or give one to a crystal that really has none."], "caution": "The crystal's structure or ground state is in some doubt; see the notes after the results.", "values": {"band_gap_eV": 0.75, "gap_type": null, "least_direct_gap_eV": null, "sizes_of_the_largest_moments_within_atomic_spheres_μB": {"Mn": 4.56, "Ag": 0.31, "Br": 0.19}}, "structure": {"cell": {"a": 6.637, "b": 11.681, "c": 12.641, "beta": 81.07}, "sites": [["Ag", "2a", 0, 0, 0], ["Mn", "2d", 0, 0.5, 0.5], ["Mn", "4g", 0, 0.3277, 0], ["Mn", "4h", 0, 0.167, 0.5], ["Br", "4i", 0.1302, 0, 0.6213], ["Br", "4i", 0.2912, 0, 0.118], ["Br", "8j", 0.1304, 0.3336, 0.6214], ["Br", "8j", 0.2171, 0.1726, 0.8745]], "relaxed_in": "r²SCAN+U+rVV10 (U = 1.7 eV on Mn)", "starting_structure": "a calculated one from the Alexandria database"}, "ground_state": {"method": "r²SCAN+U+rVV10", "program": "dft", "energy_above_hull_meV_per_atom": 11, "band_gap_eV": 0.21, "magnetic_order": "antiferromagnetic"}, "notes_on_the_results": {"notes": ["Whether the gap is direct is left open, since the calculated cell, of 36 atoms, is nearly 6 copies of a smaller one, whose bands it folds together.", "The remaining notes are on the crystal's structure and ground state.", "The crystal's relaxation moved far from the starting structure."]}, "run_times": {"this_property": ["HSE06 single point with band energies, 4 runs (36 atoms, 6 k-points, spin-polarised): from 2.7 min (bands at 10 k-points) to 4.5 min (bands at 11 k-points) on 32 vCPUs (Intel Xeon), summing to 14 min.", "PBEsol+U single point, 2 runs (36 atoms, 4 k-points, spin-polarised): 24 to 26 s each on 4 vCPUs (Intel Xeon).", "PBEsol+U search for the lowest filling of the orbitals (36 atoms, 4 k-points, spin-polarised, light settings): 90 s on 4 vCPUs (Intel Xeon).", "Together these used 7.4 vCPU-hours."]}}